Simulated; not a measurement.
{"formula": "YTe", "space_group": "P6_3/mmc", "property": "electric field gradients and quadrupole couplings", "method": {"name": "r²SCAN+rVV10", "program": "dft", "known_error": "In our tests on 74 crystals, 83 quadrupole couplings of various elements lay typically 10% from the measured ones, and within 25% four times in five, though small ones can be far off."}, "notes": ["The gradients are for atoms at rest. Vzz is the tensor's principal value of largest size. A site's number counts its element's sites in the structure's order.", "Spin–orbit coupling is left out, which can move the gradients at and beside Te. In our tests it moved some heavy elements' by next to nothing, and Bi's in Bi₂Se₃ by over half."], "caution": "Some of these results are doubtful; see the notes after them.", "values": {"sites": {"Y": {"Vzz_1e21_V_per_m2": -1.79, "asymmetry": 0.0}, "Te1": {"Vzz_1e21_V_per_m2": 2.82, "asymmetry": 0.0, "Vzz_axis": "along c"}, "Te2": {"Vzz_1e21_V_per_m2": 3.47, "asymmetry": 0.0, "Vzz_axis": "along c"}}}, "structure": {"cell": {"a": 4.276, "c": 14.66}, "sites": [["Y", "4f", "1/3", "2/3", 0.6179], ["Te", "2a", 0, 0, 0], ["Te", "2c", "1/3", "2/3", 0.25]], "relaxed_in": "r²SCAN+rVV10", "starting_structure": "a calculated one from the Open Quantum Materials Database"}, "ground_state": {"method": "r²SCAN+rVV10", "program": "dft", "energy_above_hull_meV_per_atom": 0, "magnetic_order": "none"}, "notes_on_the_results": {"notes": ["By Löwdin's projections, Te1's p orbital along the axis of Vzz holds 1.50 electrons, and the two across it 1.51 each on average; Te2's p orbital along the axis of Vzz holds 1.53 electrons, and the two across it 1.54 each on average. These counts move charge from anions to cations, so they compare only between sites with like neighbours, and to about 0.03 electron. In our tests an imbalance of under 0.2 electron followed the gradient poorly.", "At Y, a coarser mesh of k-points may change the gradient by up to a quarter, or by 0.04 × 10²¹ V/m² where it is small."]}, "run_times": {"this_property": ["r²SCAN+rVV10 single point with electric field gradients, 2 runs (8 atoms): 9 s (1,125 k-points) and 14 s (2,166 k-points) on 16 vCPUs (AMD EPYC).", "r²SCAN+rVV10 single point (8 atoms, 576 k-points): 23 s on 4 vCPUs (AMD EPYC).", "Together these used 7.7 vCPU-minutes."]}}